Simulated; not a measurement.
{"formula": "BaSr2Ga", "space_group": "P4/mmm", "property": "electric field gradients and quadrupole couplings", "method": {"name": "r²SCAN", "program": "dft", "known_error": "These runs use the DFT code's usual PAW data, as the ground state did."}, "notes": ["The gradients are for atoms at rest. Vzz is the tensor's principal value of largest size. A coupling is the size of eQVzz/h, for the isotope's tabulated quadrupole moment Q (Stone, IAEA, INDC(NDS)-0833, 2021).", "The gradients are those of the magnetic state, whose order, uneven filling of the orbitals or slight distortion can give a site a gradient or an asymmetry that the structure's symmetry forbids. Where it makes a site's atoms differ, the largest is given. An NQR line leaves out the hyperfine field of that order, which would split it."], "caution": "Some of these results are doubtful; see the notes after them.", "structure": {"cell": {"a": 3.99, "c": 10.98}, "sites": [["Ba", "1a", 0, 0, 0], ["Sr", "2h", 0.5, 0.5, 0.3315], ["Ga", "1b", 0, 0, 0.5]], "relaxed_in": "r²SCAN", "starting_structure": "a calculated one from the Alexandria database"}, "values": {"sites": {"Ba": {"Vzz_1e21_V_per_m2": -7.1, "asymmetry": 0.0, "isotope": "137Ba", "quadrupole_coupling_size_MHz": 40.5, "highest_NQR_line_MHz": 20.3}, "Sr": {"Vzz_1e21_V_per_m2": 0.53, "asymmetry": 0.0, "isotope": "87Sr", "quadrupole_coupling_size_MHz": 3.93, "highest_NQR_line_MHz": 0.656}, "Ga": {"Vzz_1e21_V_per_m2": -3.22, "asymmetry": 0.0, "Vzz_axis": "along c", "isotope": "69Ga", "quadrupole_coupling_size_MHz": 13.3, "highest_NQR_line_MHz": 6.65}}}, "ground_state": {"method": "r²SCAN", "program": "dft", "energy_above_hull_meV_per_atom": null, "magnetic_order": "antiferromagnetic"}, "notes_on_the_results": {"notes": ["At Ba and Sr, a coarser mesh of k-points may change the gradient by up to a quarter, or by 0.04 × 10²¹ V/m² where it is small.", "The remaining notes are on the crystal's structure and ground state.", "DFT often gives a metal weak moments that the real one lacks, so this one's may not be real.", "We don't give the energy above the hull, which is in doubt."]}, "run_times": {"this_property": ["r²SCAN single point with electric field gradients (8 atoms, 1,156 k-points, spin-polarised): 3.4 min on 4 vCPUs (Intel Xeon).", "r²SCAN single point with electric field gradients on a coarser k-mesh as a check (8 atoms, 484 k-points, spin-polarised): 68 s on 4 vCPUs (Intel Xeon).", "Together these used 18 vCPU-minutes."]}}